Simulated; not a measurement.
{"formula": "Ti6Fe5Zn", "space_group": "Immm", "property": "Bader charges", "method": {"name": "r²SCAN, with Bader's analysis of the density", "program": "our DFT code", "known_error": "In our tests on over 100 crystals, our DFT code's and VASP's mean charges of an element differed by 0.01 e in the median, and by about 0.3 e at most, in perchlorates, where our DFT code's match a calculation with all the electrons."}, "notes": ["Sites are numbered by element in the order of the structure's list, and are given only where an element's atoms differ by 0.05 e or more.", "A Bader charge is not an oxidation state: in a salt it's usually smaller, and in an alloy it also counts how the atoms share the space.", "Our own script averages the atoms' charges, and gives any maximum of the density on a bond between two like atoms of a non-metal or metalloid to those atoms.", "Electrons between the atoms, as in an electride, count as an atom's unless the density has a maximum there.", "The remaining notes are on the crystal's structure and ground state.", "r²SCAN puts the magnetic metals Cr, Fe and Co too low in energy beside many of their compounds, so one that has been made can seem unstable, most of all where that element is among its competing phases.", "r²SCAN can give a metal moments that are too large, or that the real one lacks, and can choose the wrong order."], "structure": {"cell": {"a": 4.254, "b": 6.056, "c": 12.781}, "sites": [["Ti", "4g", 0, 0.2388, 0], ["Ti", "8l", 0, 0.2546, 0.33], ["Fe", "2b", 0, 0.5, 0.5], ["Fe", "4i", 0, 0, 0.1673], ["Fe", "4j", 0.5, 0, 0.3364], ["Zn", "2c", 0.5, 0.5, 0]], "relaxed_in": "r²SCAN", "starting_structure": "a calculated one from the Alexandria database"}, "values": {"mean_charges_e": {"Ti": 1.21, "Fe": -1.26, "Zn": -0.96}, "charges_of_unlike_sites_e": {"Fe1": -1.3, "Fe2": -1.25, "Fe3": -1.24}, "mean_basin_volumes_Å3": {"Ti": 10.3, "Fe": 17.2, "Zn": 16.7}}, "ground_state": {"method": "r²SCAN", "program": "our DFT code", "energy_above_hull_meV_per_atom": 30, "magnetic_order": "ferrimagnetic"}, "run_times": {"this_property": ["Our DFT code, r²SCAN single point with Bader charges (12 atoms, 540 k-points, spin-polarised): 49 s on 16 vCPUs (AMD EPYC)."]}}